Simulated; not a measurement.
{"material": "amorphous SiO₂/largely crystalline HfO₂ with an oxide layer of 50% Ce and 50% Li", "family": "dipole layers between amorphous silica and largely crystalline hafnia", "design": {"dopant": "Li", "codopant": "Ce", "share": 50}, "added_cations_1e14_per_cm2": {"Ce": 3.63, "Li": 3.63}, "method": "Learned potentials made this structure. NEP89 quenched the two films, and PET-MAD relaxed them, and then, with every mass set to 25 u, melted the middle of the stack at 5000 K, held it at 3200 K for 4.5 ps, cooled it to 1400 K in 9 ps and then to 100 K, and relaxed it. r²SCAN at 500 eV (PAW, Γ point, dipole correction) then relaxed it for up to 12 steps, towards 0.12 eV/Å. Atoms tagged 0 stayed where the potentials put them, and those tagged 2 moved as one body. The undoped stacks' and crystalline oxides' values were calculated beforehand in the DFT code, with the same PAW files. A threshold shift is the vacuum step of a blank, which is the same stack with a layer of HfO₂, less this stack's.", "check_against_measurements": "This method missed its check: for six elements, differences between mean shifts were 0.32 V off, where 0.25 was allowed and predicting no change gives 0.44. That supports a large change's direction, and not its size. The other quantities are unchecked. No measured shift was compared for Ce. No measured shift was compared for Li.", "limits": "There is no silicon channel, gate metal or fixed charge, and the layer was put at the interface by hand. The potentials have no explicit long-range electrostatics. PET-MAD's energies favour large dipoles more than r²SCAN's do, so it probably exaggerates differences between layers. The slab's free faces can set its gap. The melt's height is fixed by an assumed volume for each oxide, which the added thickness mostly repeats.", "note": "This is one small glass. Its step scatters from glass to glass by 0.6 to 1.2 V, depending on the layer, so only the mean of many is a prediction. A state's shares are as the DFT code divides it among the atoms, and another division would give other shares.", "zero_of_the_shifts": "The blank only adds HfO₂ to HfO₂, which should shift nothing, yet its vacuum step lies 0.26 ± 0.05 V from that of the stack with no layer, for an unknown cause. So the zero of these shifts is unsure by about that much, and those from the blank were mostly more negative than the measured ones.", "threshold_shift_of_all_cells_V": {"mean": -0.729, "standard_error": 0.064, "cells": 121, "mean_from_the_stack_with_no_layer": -0.467}, "r2SCAN": {"vacuum_step_hafnia_less_silica_eV": -0.574, "slab_gap_eV": 1.471, "highest_filled_state_shares": {"Si": 0.0, "O": 0.95, "Hf": 0.04, "Ce": 0.01, "Li": 0.0}, "lowest_empty_state_shares": {"Si": 0.0, "O": 0.03, "Hf": 0.0, "Ce": 0.97, "Li": 0.0}, "threshold_shift_V": -1.053, "largest_force_left_eV_per_angstrom": 0.113, "dopants": {"Ce": {"effective_coordination_number": 4.85, "oxygen_bond_angstrom": 2.211, "share_of_its_oxygens_on_Si": 0.32, "share_of_its_oxygens_on_Hf": 0.84}, "Li": {"effective_coordination_number": 3.28, "oxygen_bond_angstrom": 1.98, "share_of_its_oxygens_on_Si": 0.54, "share_of_its_oxygens_on_Hf": 0.69}}, "Si_O_Si_bridges": 43, "oxygens_on_one_Si": 10, "O_O_bonds": 0}, "structure_from_the_learned_potentials": {"cell_angstrom": [10.5, 10.5, 29.0], "elements": "Si Si O O Si O O Si O Si Si Si O O O O Si Si O O O O Si O O O O O Si O Si O O O O O Si O Si O Si O O O O O O O O O Si O Si Si Si Si O Si O O O O O Si Si O O O O O O Si O O O O O O Hf O O O O O Hf O O Hf O Hf O O Hf O O O Hf Hf O Hf Hf O O Hf O O O O Hf Hf O Hf Hf Hf O O O O Hf O O O O O O O Hf O Hf Hf O O Hf O O O O Hf Hf Hf O Hf O O Ce Li O O O O O Ce Li Li O O O O O Ce Ce Li", "tags": "100111101110010111010010101001011010100111000111111010001110000100111010112212212112222221111121121222211212222121211112221111112122212121211122111111111111111111", "positions_angstrom": [[7.6, 4.164, 12.423], [10.06, 7.42, 6.577], [2.42, 7.739, 7.715], [3.676, 7.97, 9.968], [2.968, 1.669, 12.205], [0.718, 3.404, 9.877], [6.185, 5.806, 10.143], [6.4, 3.985, 7.123], [5.583, 10.244, 10.901], [3.944, 10.379, 14.427], [8.558, 1.439, 12.289], [7.18, 6.887, 6.271], [9.618, 8.591, 7.629], [4.432, 2.266, 12.392], [2.889, 2.609, 8.639], [0.823, 9.644, 10.401], [0.537, 3.321, 11.508], [7.662, 5.189, 9.66], [6.654, 5.325, 6.181], [0.169, 4.841, 12.08], [2.307, 5.9, 5.92], [6.117, 7.909, 5.54], [5.109, 5.108, 11.137], [0.992, 3.598, 7.114], [4.285, 4.047, 10.245], [8.722, 7.001, 5.711], [10.206, 6.952, 13.939], [6.251, 1.048, 8.687], [8.091, 9.01, 7.994], [8.075, 4.147, 10.891], [3.432, 8.661, 8.566], [2.502, 1.007, 10.79], [2.819, 0.583, 13.445], [0.709, 1.144, 8.561], [9.948, 2.192, 11.916], [4.889, 4.062, 7.693], [10.182, 5.38, 13.616], [2.571, 5.163, 8.394], [4.986, 8.916, 6.165], [1.827, 7.616, 11.762], [1.692, 0.247, 9.599], [5.388, 10.298, 13.608], [0.806, 8.001, 5.673], [0.138, 6.085, 7.338], [6.625, 2.439, 6.542], [7.084, 8.617, 12.227], [7.824, 1.136, 10.878], [6.251, 4.434, 15.07], [1.852, 2.882, 12.389], [8.724, 6.333, 9.684], [3.412, 7.52, 11.478], [2.778, 10.134, 8.558], [0.626, 8.752, 11.766], [1.266, 2.675, 8.448], [3.678, 4.028, 8.76], [6.469, 0.862, 7.062], [3.94, 6.028, 11.745], [5.675, 9.37, 12.29], [0.549, 9.415, 13.224], [7.447, 4.266, 8.323], [7.717, 10.283, 7.006], [4.834, 8.659, 7.771], [3.55, 8.438, 5.478], [6.816, 0.261, 9.996], [1.484, 5.181, 7.168], [7.299, 7.582, 7.756], [5.396, 2.849, 17.525], [7.734, 9.471, 9.498], [8.614, 0.205, 13.299], [5.354, 0.035, 6.138], [4.343, 8.452, 12.38], [2.321, 7.546, 6.1], [9.677, 8.046, 11.606], [10.174, 1.329, 18.982], [3.508, 4.407, 23.47], [5.953, 7.901, 23.518], [7.7, 0.989, 19.957], [6.272, 6.149, 21.706], [7.389, 0.901, 21.986], [3.281, 2.582, 18.701], [3.552, 6.146, 21.51], [0.898, 10.283, 16.813], [4.73, 7.358, 19.092], [8.806, 9.649, 21.509], [7.39, 4.4, 21.992], [8.76, 7.902, 23.467], [3.506, 0.902, 23.461], [2.141, 7.898, 21.988], [5.948, 0.897, 23.511], [3.528, 3.719, 16.988], [1.542, 3.242, 17.156], [9.449, 9.156, 15.366], [1.388, 9.543, 18.747], [0.463, 4.544, 14.72], [8.754, 0.903, 23.462], [3.367, 8.951, 14.929], [6.364, 6.138, 19.262], [10.054, 6.149, 23.095], [4.789, 4.828, 19.534], [2.141, 4.4, 21.992], [4.806, 9.647, 23.09], [6.271, 2.651, 21.704], [1.026, 9.65, 21.708], [10.134, 3.821, 16.617], [3.532, 3.442, 15.061], [5.952, 4.396, 23.522], [6.885, 1.339, 15.557], [8.8, 2.654, 21.51], [4.803, 6.148, 23.098], [2.138, 0.901, 21.99], [3.551, 2.657, 21.511], [3.089, 6.147, 19.407], [7.393, 7.899, 21.991], [5.786, 0.766, 17.207], [1.022, 6.149, 21.701], [2.051, 4.468, 19.928], [9.139, 5.508, 16.431], [7.358, 7.929, 19.828], [1.308, 2.615, 19.171], [8.758, 4.407, 23.468], [3.554, 9.647, 21.505], [1.021, 2.65, 21.7], [10.208, 2.2, 15.334], [5.021, 9.409, 17.299], [8.486, 2.728, 17.248], [3.314, 5.661, 17.386], [4.997, 2.732, 19.621], [7.618, 10.298, 17.603], [10.053, 9.649, 23.097], [7.442, 5.907, 15.62], [0.703, 7.897, 23.518], [0.697, 0.901, 23.519], [4.803, 2.65, 23.097], [7.285, 4.248, 19.804], [0.701, 4.397, 23.518], [10.089, 8.89, 18.895], [3.51, 7.9, 23.46], [8.682, 2.698, 19.238], [10.052, 2.65, 23.095], [8.768, 8.565, 13.51], [10.2, 3.921, 18.795], [8.382, 9.638, 19.353], [6.277, 9.648, 21.698], [8.8, 6.151, 21.509], [4.36, 7.676, 16.745], [10.206, 6.304, 10.703], [4.306, 0.886, 15.652], [8.503, 5.065, 13.458], [2.009, 0.697, 19.831], [2.126, 7.897, 19.878], [7.402, 7.556, 14.613], [5.452, 2.668, 14.343], [8.062, 7.878, 10.627], [1.649, 3.086, 14.463], [7.637, 2.635, 12.996], [2.289, 8.206, 17.332], [5.27, 0.823, 19.215], [6.415, 6.348, 17.292], [6.01, 4.56, 12.397], [8.974, 0.756, 15.996], [1.07, 8.766, 15.426], [4.781, 9.601, 19.953]]}, "structure_after_r2SCAN": {"cell_angstrom": [10.5, 10.5, 29.0], "elements": "Si Si O O Si O O Si O Si Si Si O O O O Si Si O O O O Si O O O O O Si O Si O O O O O Si O Si O Si O O O O O O O O O Si O Si Si Si Si O Si O O O O O Si Si O O O O O O Si O O O O O O Hf O O O O O Hf O O Hf O Hf O O Hf O O O Hf Hf O Hf Hf O O Hf O O O O Hf Hf O Hf Hf Hf O O O O Hf O O O O O O O Hf O Hf Hf O O Hf O O O O Hf Hf Hf O Hf O O Ce Li O O O O O Ce Li Li O O O O O Ce Ce Li", "tags": "100111101110010111010010101001011010100111000111111010001110000100111010112212212112222221111121121222211212222121211112221111112122212121211122111111111111111111", "positions_angstrom": [[7.535, 4.156, 12.412], [10.06, 7.42, 6.577], [2.42, 7.739, 7.715], [3.667, 7.917, 9.939], [2.905, 1.7, 12.166], [0.683, 3.411, 9.851], [6.159, 5.824, 10.133], [6.4, 3.985, 7.123], [5.512, 10.281, 10.867], [3.806, 10.385, 14.386], [8.511, 1.452, 12.274], [7.18, 6.887, 6.271], [9.618, 8.591, 7.629], [4.382, 2.26, 12.322], [2.889, 2.609, 8.639], [0.794, 9.619, 10.349], [0.477, 3.336, 11.474], [7.633, 5.185, 9.66], [6.654, 5.325, 6.181], [0.093, 4.858, 12.022], [2.307, 5.9, 5.92], [6.117, 7.909, 5.54], [5.076, 5.135, 11.13], [0.992, 3.598, 7.114], [4.256, 4.072, 10.246], [8.722, 7.001, 5.711], [10.132, 6.965, 13.852], [6.251, 1.048, 8.687], [8.091, 9.01, 7.994], [8.02, 4.138, 10.884], [3.432, 8.661, 8.566], [2.448, 1.007, 10.771], [2.716, 0.637, 13.413], [0.709, 1.144, 8.561], [9.904, 2.198, 11.902], [4.889, 4.062, 7.693], [10.104, 5.388, 13.557], [2.571, 5.163, 8.394], [4.986, 8.916, 6.165], [1.746, 7.586, 11.702], [1.669, 0.235, 9.581], [5.265, 10.313, 13.586], [0.806, 8.001, 5.673], [0.138, 6.085, 7.338], [6.625, 2.439, 6.542], [6.968, 8.642, 12.174], [7.802, 1.132, 10.856], [6.226, 4.403, 14.998], [1.805, 2.922, 12.337], [8.698, 6.325, 9.663], [3.338, 7.514, 11.448], [2.778, 10.134, 8.558], [0.556, 8.741, 11.711], [1.266, 2.675, 8.448], [3.678, 4.028, 8.76], [6.469, 0.862, 7.062], [3.916, 6.05, 11.769], [5.563, 9.405, 12.254], [0.485, 9.44, 13.148], [7.447, 4.266, 8.323], [7.717, 10.283, 7.006], [4.834, 8.659, 7.771], [3.55, 8.438, 5.478], [6.785, 0.253, 9.994], [1.484, 5.181, 7.168], [7.299, 7.582, 7.756], [5.221, 2.824, 17.435], [7.695, 9.459, 9.491], [8.533, 0.208, 13.271], [5.354, 0.035, 6.138], [4.21, 8.515, 12.331], [2.321, 7.546, 6.1], [9.597, 8.057, 11.542], [9.935, 1.306, 18.796], [3.252, 4.389, 23.326], [5.698, 7.883, 23.374], [7.462, 0.984, 19.806], [6.018, 6.131, 21.561], [7.134, 0.883, 21.841], [3.08, 2.556, 18.606], [3.297, 6.128, 21.365], [0.757, 10.283, 16.721], [4.479, 7.333, 18.963], [8.551, 9.631, 21.364], [7.135, 4.382, 21.847], [8.505, 7.883, 23.322], [3.251, 0.884, 23.316], [1.886, 7.88, 21.843], [5.693, 0.878, 23.366], [3.353, 3.69, 16.915], [1.363, 3.231, 17.034], [9.317, 9.146, 15.277], [1.152, 9.521, 18.635], [0.377, 4.548, 14.657], [8.499, 0.885, 23.318], [3.224, 8.951, 14.857], [6.122, 6.116, 19.148], [9.799, 6.131, 22.95], [4.531, 4.806, 19.375], [1.886, 4.382, 21.848], [4.551, 9.629, 22.945], [6.016, 2.633, 21.559], [0.771, 9.632, 21.563], [9.962, 3.821, 16.518], [3.423, 3.425, 14.991], [5.697, 4.378, 23.377], [6.701, 1.319, 15.471], [8.545, 2.636, 21.365], [4.548, 6.13, 22.953], [1.883, 0.883, 21.846], [3.296, 2.639, 21.367], [2.828, 6.12, 19.268], [7.138, 7.881, 21.847], [5.604, 0.731, 17.141], [0.767, 6.13, 21.556], [1.807, 4.452, 19.781], [9.039, 5.559, 16.351], [7.104, 7.914, 19.68], [1.099, 2.587, 19.034], [8.503, 4.389, 23.323], [3.299, 9.629, 21.361], [0.766, 2.632, 21.556], [10.061, 2.198, 15.232], [4.89, 9.356, 17.225], [8.28, 2.761, 17.1], [3.102, 5.644, 17.241], [4.804, 2.714, 19.526], [7.436, 10.287, 17.475], [9.798, 9.63, 22.952], [7.328, 5.916, 15.571], [0.448, 7.879, 23.373], [0.442, 0.883, 23.375], [4.548, 2.631, 22.952], [7.02, 4.22, 19.659], [0.446, 4.379, 23.373], [9.848, 8.868, 18.733], [3.255, 7.882, 23.315], [8.457, 2.684, 19.091], [9.797, 2.632, 22.95], [8.659, 8.559, 13.432], [9.992, 3.897, 18.679], [8.152, 9.609, 19.232], [6.022, 9.63, 21.553], [8.545, 6.133, 21.365], [4.164, 7.642, 16.656], [10.174, 6.324, 10.671], [4.127, 0.867, 15.635], [8.439, 5.068, 13.424], [1.756, 0.673, 19.699], [1.873, 7.876, 19.74], [7.301, 7.523, 14.503], [5.354, 2.65, 14.299], [7.963, 7.844, 10.595], [1.516, 3.031, 14.443], [7.576, 2.629, 12.978], [2.083, 8.162, 17.218], [5.025, 0.794, 19.124], [6.204, 6.359, 17.177], [5.954, 4.561, 12.382], [8.804, 0.768, 15.904], [0.914, 8.75, 15.337], [4.544, 9.555, 19.816]]}, "run_times": ["melt and quench of 2 cells with the learned potential PET-MAD, 64 runs (162 atoms): 2,129 to 5,358 s each on 4 vCPUs (AMD EPYC, Intel Xeon).", "r²SCAN relaxation, 128 runs (162 atoms): 332 to 5,263 s each on 16 vCPUs (AMD EPYC, Intel Xeon).", "HSE06 single point, 4 runs (162 atoms): 456 to 1,578 s each on 16 vCPUs (AMD EPYC, Intel Xeon)."]}